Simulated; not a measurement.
{"formula": "LaPt3Ga2", "space_group": "P6/mmm", "property": "orbital make-up of the electronic states", "method": {"name": "r²SCAN, with Löwdin's projections of the states", "program": "our DFT code", "known_error": "In our tests on 61 crystals, our DFT code and VASP agreed within 0.05 eV on a centre and 1 point on a share nine times in ten, but another choice of orbitals often changes a share by 10 to 60% of itself, and typically moves a centre by 0.1 eV, or by 0.3 for an early metal's d and 0.7 for a metal's p."}, "notes": ["Our DFT code projects the states on free atoms' orbitals, made orthogonal by Löwdin's method, and our own script averages over energy, so counts and shares are approximate.", "A shell's centre is the mean energy of the middle 80% of its filled states, over all its element's atoms, and its marks are the means around their 10% and 90% points. Its count includes its share of the bonds, so a formally empty shell has one too.", "Energies are from the Fermi level, and states are counted down to −12 eV, or −17 for La 5d, Ga 4s and Ga 4p. A shell may have gaps between its marks, so its centre is a mean and needn't be a level. Weight in a distant band can pull a mark far out, and the centre too.", "Densities of states are of both spins, and are converged to about 5%, except beside narrow peaks and in dips. Those at the Fermi level are averaged over about 0.1 eV, so beside a steep edge they take in its tail.", "The rest of the states lies in shells that aren't named, such as most elements' outer s, or in no orbital, as between the atoms. Most metals' empty p shells aren't projected on, so their neighbours' counts and shares take in part of that weight.", "The d shell of La is wide enough to take in part of the neighbours' states, so its weight in the filled states and at the Fermi level can be too high.", "The f shell of La is empty in the free atom, so its count is mixed in from other states, and its weight in the filled states and at the Fermi level depends much on the projection.", "These states are calculated without spin–orbit coupling, which would split Pt 5d."], "values": {"filled_shells": {"La 5d": {"electrons_per_atom": 2.0, "centre_eV": -3.27, "lower_mark_eV": -7.6, "upper_mark_eV": -0.4}, "La 4f": {"electrons_per_atom": 0.2, "centre_eV": -2.42, "lower_mark_eV": -5.3, "upper_mark_eV": -0.3}, "Pt 5d": {"electrons_per_atom": 8.9, "centre_eV": -3.94, "lower_mark_eV": -6.1, "upper_mark_eV": -2.2}, "Ga 4s": {"electrons_per_atom": 1.1, "centre_eV": -7.59, "lower_mark_eV": -9.9, "upper_mark_eV": -2.2}, "Ga 4p": {"electrons_per_atom": 2.2, "centre_eV": -4.14, "lower_mark_eV": -7.6, "upper_mark_eV": -0.8}}, "states_at_the_fermi_level_per_eV_per_atom": 0.31, "mean_states_per_eV_per_atom_in_ranges_from_the_fermi_level": {"−1.5 to 0 eV": 0.37, "−0.3 to 0 eV": 0.33, "0 to 0.3 eV": 0.35, "0 to 1.5 eV": 0.62}, "shares_at_the_fermi_level_percent": {"Pt 5d": 29, "La 5d": 24, "Ga 4p": 23, "La 4f": 4, "Ga 4s": 3, "the rest": 17}, "states_at_the_fermi_level_per_eV_per_atom_of_its_element": {"La 5d": 0.44, "La 4f": 0.069, "Pt 5d": 0.18, "Ga 4s": 0.032, "Ga 4p": 0.21}}, "structure": {"cell": {"a": 5.632, "c": 3.997}, "sites": [["La", "1a", 0, 0, 0], ["Pt", "3g", 0.5, 0, 0.5], ["Ga", "2c", "1/3", "2/3", 0]], "relaxed_in": "r²SCAN", "starting_structure": "a calculated one from the Materials Project"}, "ground_state": {"method": "r²SCAN", "program": "our DFT code", "energy_above_hull_meV_per_atom": 0, "magnetic_order": "none"}, "notes_on_the_results": {"notes": ["Within 1.5 eV of the Fermi level the density of states, per eV and atom and averaged over about 0.1 eV, is highest (1.18) at +0.75 eV. It stays above half of that from +0.53 to +1.08 eV. Within 1.5 eV of the Fermi level it is lowest (0.31) at the Fermi level."]}, "run_times": {"this_property": ["Our DFT code, r²SCAN single point with density of states (6 atoms, 441 k-points, 3,332-point k-mesh for the density of states): 27 s on 4 vCPUs (AMD EPYC)."]}}